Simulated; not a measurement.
{"formula": "C8H12BrNO3", "space_group": "P1", "property": "Bader charges", "method": {"name": "r²SCAN+rVV10, with Bader's analysis of the density", "program": "our DFT code", "known_error": "In our tests on over 100 crystals, our DFT code's and VASP's mean charges of an element differed by 0.01 e in the median, and by about 0.3 e at most, in perchlorates, where our DFT code's match a calculation with all the electrons."}, "notes": ["Sites are numbered by element in the order of the structure's list, and are given only where an element's atoms differ by 0.05 e or more.", "A Bader charge is not an oxidation state: in a salt it's usually smaller, and in an alloy it also counts how the atoms share the space.", "Our own script averages the atoms' charges, and gives any maximum of the density on a bond between two like atoms of a non-metal or metalloid to those atoms.", "The remaining notes are on the crystal's structure and ground state.", "In a crystal of molecules, the gap in r²SCAN+rVV10 was typically 35 to 45% narrower than by G₀W₀ in our tests."], "structure": {"cell": {"a": 5.573, "b": 7.359, "c": 12.335, "alpha": 101.53, "beta": 102.06, "gamma": 103.22}, "sites": [["C", "1a", 0, 0, 0], ["C", "1a", -0.0093, 0.4763, 0.6707], ["C", "1a", 0.0681, 0.4826, 0.3929], ["C", "1a", 0.1181, 0.4223, 0.5048], ["C", "1a", 0.1178, 0.104, 0.1235], ["C", "1a", 0.1264, 0.6966, 0.4044], ["C", "1a", 0.1846, 0.4248, 0.7567], ["C", "1a", 0.5233, 0.0228, 0.7862], ["C", "1a", 0.5635, 0.8484, 0.176], ["C", "1a", 0.6246, 0.2937, 0.9662], ["C", "1a", 0.659, 0.1013, 0.9129], ["C", "1a", 0.6874, 0.2689, 0.3936], ["C", "1a", 0.7477, 0.8626, 0.001], ["C", "1a", 0.7838, 0.8441, 0.1237], ["C", "1a", 0.8518, 0.6058, 0.7261], ["C", "1a", 0.8799, 0.2562, 0.4929], ["H", "1a", -0.0122, 0.7415, 0.7798], ["H", "1a", 0.0355, 0.7669, 0.4636], ["H", "1a", 0.0804, 0.7303, 0.3223], ["H", "1a", 0.0885, 0.3412, 0.807], ["H", "1a", 0.1286, 0.9275, 0.9651], ["H", "1a", 0.1641, 0.4159, 0.3341], ["H", "1a", 0.2879, 0.3384, 0.7124], ["H", "1a", 0.286, 0.228, 0.1599], ["H", "1a", 0.2975, 0.3831, 0.5227], ["H", "1a", 0.3208, 0.5566, 0.8151], ["H", "1a", 0.3211, 0.0165, 0.772], ["H", "1a", 0.4218, 0.2832, 0.9538], ["H", "1a", 0.4857, 0.1905, 0.3646], ["H", "1a", 0.4956, 0.9739, 0.1693], ["H", "1a", 0.5387, 0.8778, 0.7543], ["H", "1a", 0.6077, 0.1153, 0.737], ["H", "1a", 0.6105, 0.8374, 0.264], ["H", "1a", 0.7061, 0.4015, 0.9247], ["H", "1a", 0.6942, 0.7224, 0.9385], ["H", "1a", 0.7185, 0.3397, 0.0581], ["H", "1a", 0.7139, 0.6357, 0.6601], ["H", "1a", 0.751, 0.5339, 0.7795], ["H", "1a", 0.8471, 0.7167, 0.1326], ["H", "1a", 0.9167, 0.115, 0.4807], ["O", "1a", 0.0703, 0.0579, 0.2992], ["O", "1a", 0.1097, 0.569, 0.5969], ["O", "1a", 0.5692, 0.9677, 0.9759], ["O", "1a", 0.675, 0.4343, 0.2521], ["O", "1a", 0.8069, 0.3029, 0.5971], ["O", "1a", 0.9266, 0.1161, 0.9275], ["N", "1a", 0.0072, 0.0177, 0.19], ["N", "1a", 0.7854, 0.3907, 0.3405], ["Br", "1a", 0.2759, 0.6212, 0.0914], ["Br", "1a", 0.494, 0.8123, 0.4705]], "relaxed_in": "r²SCAN+rVV10", "starting_structure": "a measured one from the Crystallography Open Database"}, "values": {"mean_charges_e": {"C": 0.34, "H": 0.07, "O": -0.94, "N": -0.56, "Br": -0.14}, "charges_of_unlike_sites_e": {"C1": 0.54, "C2": 0.99, "C3": 0.28, "C4": 0.51, "C5": 0.48, "C6": -0.01, "C7": -0.03, "C8": -0.02, "C9": -0.03, "C10": -0.03, "C11": 0.95, "C12": 0.51, "C13": 0.52, "C14": 0.27, "C15": -0.01, "C16": 0.54, "H1": 0.03, "H2": 0.09, "H3": 0.11, "H4": 0.05, "H5": 0.09, "H6": 0.09, "H7": 0.02, "H8": 0.18, "H9": 0.06, "H10": 0.01, "H11": 0.02, "H12": 0.04, "H13": 0.17, "H14": 0.09, "H15": 0.03, "H16": 0.05, "H17": 0.12, "H18": 0.0, "H19": 0.04, "H20": 0.06, "H21": 0.05, "H22": 0.01, "H23": 0.1, "H24": 0.06, "O1": -0.61, "O2": -1.11, "O3": -1.11, "O4": -0.61, "O5": -1.09, "O6": -1.1}, "mean_basin_volumes_Å3": {"C": 7.8, "H": 6.3, "O": 14.8, "N": 9.4, "Br": 35.0}}, "ground_state": {"method": "r²SCAN+rVV10", "program": "our DFT code", "energy_above_hull_meV_per_atom": 326, "magnetic_order": "none"}, "notes_on_the_results": {"notes": ["The basins leave out 3% of the cell, where the density is under 0.001 electrons per bohr³.", "The remaining notes are on the crystal's structure and ground state.", "Its volume ends 6% smaller than in the measured structure from which it began. The calculation leaves out thermal and zero-point expansion."]}, "run_times": {"this_property": ["Our DFT code, r²SCAN+rVV10 single point with Bader charges (50 atoms, 105 k-points): 71 s on 16 vCPUs (Intel Xeon)."]}}